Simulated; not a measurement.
{"formula": "LaPtAs", "space_group": "P6_3/mmc", "property": "Bader charges", "method": {"name": "r²SCAN, with Bader's analysis of the density", "program": "our DFT code", "known_error": "In our tests on over 100 crystals, our DFT code's and VASP's mean charges of an element differed by 0.01 e in the median, and by about 0.3 e at most, in perchlorates, where our DFT code's match a calculation with all the electrons."}, "notes": ["A Bader charge is not an oxidation state: in a salt it's usually smaller, and in an alloy it also counts how the atoms share the space.", "Our own script averages the atoms' charges, and gives any maximum of the density on a bond between two like atoms of a non-metal or metalloid to those atoms.", "Electrons between the atoms, as in an electride, count as an atom's unless the density has a maximum there.", "The values leave out spin–orbit coupling."], "structure": {"cell": {"a": 4.369, "c": 8.195}, "sites": [["La", "2a", 0, 0, 0], ["Pt", "2c", "1/3", "2/3", 0.25], ["As", "2d", "1/3", "2/3", 0.75]], "relaxed_in": "r²SCAN", "starting_structure": "a calculated one from the Alexandria database"}, "values": {"mean_charges_e": {"La": 1.7, "Pt": -1.03, "As": -0.67}, "mean_basin_volumes_Å3": {"La": 20.9, "Pt": 24.7, "As": 22.1}}, "ground_state": {"method": "r²SCAN", "program": "our DFT code", "energy_above_hull_meV_per_atom": 0, "magnetic_order": "none"}, "run_times": {"this_property": ["Our DFT code, r²SCAN single point with Bader charges (6 atoms, 726 k-points): 11 s on 4 vCPUs (AMD EPYC)."]}}